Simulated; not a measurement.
{"material": "amorphous Zn₃₆Sn₃₁In₂₀W₁₃ oxide", "nominal_atomic_percent": {"In": 7.49, "O": 62.55, "Sn": 11.61, "W": 4.87, "Zn": 13.48}, "how_its_cells_were_made": "The learned potential PET-MAD-S 1.6 cooled 6 melts of about 102 atoms (starting temperature 3300 to 3900 K) at 72 to 85 K/ps, with its pressure corrected to DFT's, to 45% of their starting temperature, and then to 300 K in a few ps. VASP, in r²SCAN+rVV10 without spin, then relaxed each glass's atoms and volume at 0 K. Springs kept the hot anions from pairing. So fast a quench leaves more disorder than a real glass has, and the composition may really crystallise or unmix.", "cell": "Number 2 of 6. One cell's values scatter about the glass's.", "atoms_in_the_cell": {"In": 8, "O": 65, "Sn": 12, "W": 5, "Zn": 14}, "structure": {"method": "A learned potential's quench, last relaxed in r²SCAN+rVV10 by our DFT code.", "cubic_cell_side_angstrom": 10.884, "positions_angstrom": {"In": [[1.8, 0.37, 7.42], [0.48, 0.19, 4.32], [0.98, 3.55, 9.31], [6.42, 5.48, 9.31], [8.48, 6.47, 0.66], [0.03, 6.37, 4.03], [3.27, 0.53, 10.41], [10.09, 1.46, 1.36]], "O": [[0.98, 9.88, 6.0], [10.08, 3.27, 7.89], [10.54, 5.95, 7.57], [0.66, 9.34, 3.13], [9.18, 5.71, 5.02], [10.17, 10.42, 0.76], [2.71, 0.44, 4.05], [3.49, 7.54, 6.73], [6.38, 6.88, 0.05], [2.27, 6.86, 2.44], [6.47, 10.18, 4.34], [5.24, 6.81, 8.33], [8.23, 8.49, 1.03], [5.29, 1.28, 10.37], [9.05, 8.26, 6.81], [1.92, 6.75, 8.89], [8.54, 8.26, 4.01], [4.25, 8.41, 1.47], [9.4, 0.13, 3.35], [9.33, 2.97, 2.46], [1.96, 4.93, 10.88], [2.11, 4.28, 7.65], [1.41, 7.94, 0.45], [4.65, 0.92, 2.31], [3.43, 3.08, 3.49], [7.92, 5.54, 2.38], [10.35, 2.77, 10.5], [8.23, 6.8, 9.1], [2.37, 10.15, 9.1], [8.61, 10.79, 5.94], [4.88, 4.33, 6.72], [6.63, 7.2, 5.73], [3.51, 8.71, 3.77], [10.39, 5.99, 10.7], [7.45, 4.14, 7.99], [2.89, 2.34, 0.86], [7.25, 1.56, 2.66], [10.69, 0.42, 8.39], [7.81, 1.76, 0.14], [2.5, 2.03, 9.06], [5.87, 1.91, 4.96], [6.34, 10.35, 1.28], [10.53, 8.54, 9.18], [0.53, 4.34, 4.99], [0.33, 1.63, 5.85], [7.83, 4.48, 10.67], [0.93, 1.77, 2.75], [8.41, 2.51, 5.69], [10.33, 7.21, 2.15], [3.04, 1.99, 6.43], [5.09, 9.71, 9.55], [6.31, 9.76, 7.14], [4.09, 5.99, 4.41], [5.74, 3.15, 1.52], [8.07, 1.45, 8.39], [4.49, 4.34, 9.56], [2.43, 10.79, 1.32], [5.94, 7.39, 3.06], [6.58, 4.52, 4.61], [3.63, 10.19, 6.53], [1.28, 7.14, 5.41], [5.5, 1.84, 7.69], [4.39, 5.35, 1.74], [7.75, 9.94, 9.62], [0.57, 5.01, 2.3]], "Sn": [[7.5, 6.33, 4.12], [2.31, 8.95, 2.0], [9.6, 1.35, 7.03], [8.63, 3.1, 9.44], [6.49, 8.83, 10.8], [7.72, 0.93, 4.42], [7.5, 9.03, 5.69], [9.59, 9.14, 2.36], [2.53, 8.75, 5.5], [6.41, 0.24, 8.63], [3.86, 3.11, 7.96], [6.58, 3.31, 6.32]], "W": [[4.22, 6.74, 2.81], [2.93, 1.59, 2.61], [6.29, 1.35, 1.11], [0.93, 6.12, 0.91], [9.64, 7.35, 8.18]], "Zn": [[7.76, 3.77, 1.76], [9.69, 10.31, 9.76], [5.37, 9.49, 2.89], [1.73, 3.19, 5.81], [1.65, 8.5, 9.46], [4.4, 0.76, 5.56], [3.99, 3.9, 0.52], [4.96, 6.29, 6.29], [10.86, 3.45, 3.4], [3.62, 6.13, 9.09], [9.85, 4.44, 6.28], [4.65, 8.78, 7.79], [1.75, 6.2, 7.03], [5.31, 3.56, 3.54]]}}, "density": {"method": "The volume that VASP's r²SCAN+rVV10 gave after the learned potential's quench.", "known_error": "It was 4% from the measured density (root mean square) in 45 oxide glasses and dense films.", "g_per_cm3": 6.72}, "thermal_conductivity": {"method": "Calculated by the harmonic theory of Allen and Feldman, in r²SCAN+rVV10 without spin, by our plane-wave PAW DFT code. That relaxed the cell's atoms again at its volume, to 0.003 eV/Å, and found its force constants by perturbation theory, at 500 eV and Γ. They were interpolated to 4×4×4 wavevectors, with the long-ranged forces of the Born charges. A mode's diffusivity sums its couplings to the others by the heat flux, and we gave that sum's delta function a Gaussian's standard deviation of 0.95 meV, which is four spacings of the lower half of the modes. The modes have Bose–Einstein statistics, and the structure is frozen at every temperature. Anharmonicity, the long free paths of sound waves, any electrons' heat and a film's interfaces are left out.", "known_error": "It usually reads low, and it failed its check on films. For about 55 bulk oxide glasses at room temperature, it gave a median 0.8 of the measured value, and 0.65 to 1.1 for eight in ten. About a quarter of those were measured as diffusivities, which we multiplied by our own heat capacities. For 19 oxide and nitride films the median was 0.8 too, but that range was 0.5 to 1.6, and it predicted the changes between one laboratory's films no better than assuming none. In–Zn and In–Ga–Zn oxides read 0.45 to 0.75, and no oxide of Hf or Zr could be checked. Other temperatures are nearly unchecked, and the cold values can be much lower still, as Si₃N₄'s was at 100 K.", "at_300_k_w_per_m_k": 0.765, "along_x_y_and_z_at_300_k_w_per_m_k": [0.749, 0.782, 0.763], "by_temperature_w_per_m_k": {"100 K": 0.434, "150 K": 0.568, "200 K": 0.659, "250 K": 0.721, "300 K": 0.765, "400 K": 0.818, "500 K": 0.847, "600 K": 0.865}}, "dielectric_response": {"method": "Perturbation theory in r²SCAN+rVV10 by our DFT code, on a shifted 2×2×2 mesh, with the ions' part from the harmonic modes at Γ. One soft mode can dominate that part in a cell.", "known_error": "These weren't themselves checked against measurements. In 356 oxide cells both constants were a median 2% above those of a method in VASP, whose static constant erred by about 25% against measured oxides. That one was 1.6 to 1.8 times too high for five of nine films with much La or Zr, and only 0.4 to 0.6 of the four highest measured constants, those of Nb₂O₅, SrTa₂O₆, LaLuO₃ and a bismuth borate.", "electronic_dielectric_constant": 4.39, "static_dielectric_constant": 20.1, "mean_born_charges_e": {"In": 3.39, "O": -2.13, "Sn": 4.15, "W": 5.91, "Zn": 2.27}}, "run_times": ["r²SCAN+rVV10 relaxation, perturbation theory with a field and Allen–Feldman sums in our DFT code (104 atoms): 662 s on 16 vCPUs (AMD EPYC)."]}